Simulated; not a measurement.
{"formula": "AgMnCrCl6", "space_group": "P-31c", "property": "Bader charges", "method": {"name": "r²SCAN+U (U = 1.7 eV on Mn and 1 eV on Cr), with Bader's analysis of the density", "program": "our DFT code", "known_error": "In our tests on over 100 crystals, our DFT code's and VASP's mean charges of an element differed by 0.01 e in the median, and by about 0.3 e at most, in perchlorates, where our DFT code's match a calculation with all the electrons."}, "notes": ["A Bader charge is not an oxidation state: in a salt it's usually smaller, and in an alloy it also counts how the atoms share the space.", "Our own script averages the atoms' charges, and gives any maximum of the density on a bond between two like atoms of a non-metal or metalloid to those atoms.", "The remaining notes are on the crystal's structure and ground state.", "In our tests on five chlorides and bromides, the gap in r²SCAN with a U was up to 1.5 eV too narrow.", "r²SCAN+U can choose the wrong magnetic order, or give one to a crystal that really has none."], "caution": "The crystal's structure or ground state is in some doubt; see the notes after the results.", "structure": {"cell": {"a": 6.308, "c": 11.823}, "sites": [["Ag", "2b", 0, 0, 0], ["Mn", "2c", "1/3", "2/3", 0.25], ["Cr", "2d", "2/3", "1/3", 0.25], ["Cl", "12i", 0.0202, 0.3669, 0.6343]], "relaxed_in": "r²SCAN+U (U = 1.7 eV on Mn and 1 eV on Cr)", "starting_structure": "a calculated one from the Alexandria database"}, "values": {"mean_charges_e": {"Ag": 0.69, "Mn": 1.46, "Cr": 1.66, "Cl": -0.63}, "mean_basin_volumes_Å3": {"Ag": 19.8, "Mn": 11.3, "Cr": 9.2, "Cl": 27.2}}, "ground_state": {"method": "r²SCAN+U", "program": "our DFT code", "energy_above_hull_meV_per_atom": 9, "magnetic_order": "ferromagnetic", "kind_of_order_is_decided_in_this_method": false}, "notes_on_the_results": {"notes": ["The remaining notes are on the crystal's structure and ground state.", "The magnetic order is undecided, since the lowest states are too close to rank with confidence.", "The gap depends on the order: in r²SCAN+U and on the same k-points, another state, with opposed spins and no net moment, has a gap that is 0.16 eV wider."]}, "run_times": {"this_property": ["Our DFT code, r²SCAN+U single point with Bader charges (18 atoms, 192 k-points, spin-polarised): 61 s on 16 vCPUs (Intel Xeon)."]}}